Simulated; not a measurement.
{"material": "amorphous Si₇₁N₂₃C₆ at 2.488 g/cm³", "family": "covalent amorphous films", "design": {"base": "Si", "second": "N", "second_percent": 23, "third": "C", "third_percent": 6, "fourth": null, "fourth_percent": 0, "packing": 97}, "nominal_atomic_percent": {"C": 6.0, "N": 23.0, "Si": 71.0}, "method": "One cell of this glass, which learned potentials quenched from the melt and DFT then relaxed. One cell's values scatter about the glass's. Springs hindered gas molecules from forming while it was hot, and where there is Si they also hinder any O from bonding to C or H. The density is an input. So fast a quench leaves far more dangling bonds than a real film has, and the composition may really crystallise or unmix. VASP then calculated the cells in r²SCAN+rVV10 at one k-point, without spin. A cell counts as relaxed if no force is over 0.15 eV/Å. A learned potential proposes how the ions follow a strain or a field, and directions in which it slides are pinned. That can leave one cell's modulus a fifth too high. The moduli are Voigt's averages, an upper bound. Neighbours are counted within 0.4 Å of the sum of their covalent radii but not across four-membered rings, and their means are over the atoms other than hydrogen. The mean bond length averages each kind of bond's median, and leaves out bonds to hydrogen. The formation energy is from the elements' crystals and molecules, whose runs had their own cutoff and k-meshes, with no correction. The electrons' responses are plain r²SCAN's. The spectrum is of independent electrons on a finer mesh, with the empty bands raised by HSE06's shift. The index is at 633 nm, from ε∞ in a finite field, with that spectrum's dispersion. A defect's absorption can pull a cell's index below √ε∞.", "check_against_measurements": {"summary": "Against measurements on deposited films, at their measured densities, this method's mean error, and its root-mean-square error in a change, were: Young's modulus 15% high and 31% (9 cases, and 4 with no value); index 31% high and 76% (10 cases, and 7 with no value); dielectric constant κ 4% low and 23% (13 cases, and 1 with no value). Over amorphous materials of all sorts, they were 1% high and 2% for 50 bond lengths, and 1% high and 13% for 53 coordination numbers. The index did no better than predicting no change. No formation energy or thermal conductivity was compared.", "properties": {"Young's modulus": {"bar": "missed, with an error in a change of 31%, against a bar of 22% and 143% for predicting no change", "least_change_taken_as_resolved": "37%"}, "dielectric constant κ": {"bar": "missed, with an error in a change of 23%, against a bar of 15% and 40% for predicting no change", "least_change_taken_as_resolved": "27%"}, "mean bond length": {"bar": "missed, with an error in a change of 2.7% among films, against a bar of 2% and 22% for predicting no change", "least_change_taken_as_resolved": "4%"}, "mean coordination number": {"bar": "missed, with an error in a change of 13% (15% among films), against a bar of 10% and 69% for predicting no change", "least_change_taken_as_resolved": "17%"}}, "failed": {"refractive index": "an error in a change of 76%, against a bar of 3.5% and 18% for predicting no change"}}, "doubts": ["Its gap in r²SCAN is under 0.25 eV on the spectrum's finer mesh, and defect levels often inflate such a cell's ε∞, which here is 11.6."], "atoms_in_the_cell": {"C": 6, "N": 24, "Si": 73}, "density_g_per_cm3": 2.488, "youngs_modulus_gpa": 145.246, "mean_coordination": 3.709, "mean_bond_length_angstrom": 2.086, "formation_energy_ev_per_atom": -0.193, "pressure_gpa": -2.173, "static_dielectric_constant": 14.588, "refractive_index": 3.428, "bulk_modulus_gpa": 91.88, "shear_modulus_gpa": 58.731, "electronic_dielectric_constant": 11.575, "hse06_gap_between_levels_at_gamma_ev": 0.61, "failures": [], "structure_from_the_learned_potential": {"cubic_cell_side_angstrom": 11.795, "positions_angstrom": {"C": [[5.26, 10.242, 6.726], [4.641, 10.661, 2.795], [5.489, 11.69, 3.149], [5.919, 11.448, 5.984], [1.924, 6.377, 3.6], [7.017, 8.966, 0.275]], "N": [[3.227, 9.973, 0.295], [6.02, 4.847, 6.163], [1.63, 7.031, 6.449], [4.764, 2.357, 5.125], [4.513, 9.767, 9.306], [10.49, 1.827, 2.133], [4.431, 7.385, 6.471], [5.13, 5.46, 1.201], [2.433, 9.527, 7.424], [3.22, 11.759, 4.879], [3.279, 4.824, 5.71], [3.948, 7.386, 11.046], [2.002, 2.457, 4.962], [3.863, 7.918, 1.962], [5.632, 9.357, 0.162], [6.264, 3.908, 3.504], [1.701, 10.276, 2.887], [2.406, 5.509, 0.921], [0.478, 4.708, 5.565], [3.556, 3.98, 3.08], [1.154, 0.161, 0.859], [4.813, 6.298, 3.965], [3.438, 8.822, 4.696], [0.831, 3.699, 2.866]], "Si": [[4.247, 2.224, 11.116], [7.894, 4.146, 10.849], [9.849, 0.315, 11.288], [0.947, 9.895, 8.396], [0.03, 10.734, 3.392], [6.28, 1.043, 10.502], [7.853, 3.941, 2.856], [0.292, 7.078, 2.929], [9.745, 8.96, 1.73], [3.819, 6.598, 0.795], [7.383, 11.744, 2.792], [11.273, 0.341, 1.469], [1.814, 5.726, 5.345], [7.561, 10.877, 5.088], [8.889, 9.59, 6.821], [6.425, 7.204, 8.772], [7.055, 8.692, 4.18], [8.664, 1.88, 2.076], [2.84, 8.203, 6.402], [6.904, 1.056, 6.851], [3.752, 2.927, 8.899], [3.507, 7.377, 3.536], [4.251, 9.139, 10.878], [0.968, 6.374, 7.972], [2.854, 0.974, 7.913], [5.48, 4.508, 11.496], [2.144, 4.799, 2.511], [2.016, 0.916, 5.72], [2.666, 5.09, 9.159], [5.172, 8.743, 5.59], [4.492, 9.479, 1.436], [9.377, 4.174, 4.54], [11.204, 1.792, 9.708], [6.044, 2.409, 8.548], [1.498, 5.154, 11.231], [1.707, 10.287, 1.089], [4.596, 6.182, 9.905], [5.018, 4.903, 2.861], [3.416, 3.357, 4.72], [10.417, 2.232, 5.486], [1.957, 1.236, 11.503], [8.212, 10.469, 0.846], [10.71, 8.725, 3.828], [7.255, 5.478, 7.28], [9.244, 5.869, 6.138], [9.654, 11.053, 9.236], [6.269, 3.305, 5.209], [11.301, 3.35, 1.745], [11.242, 4.934, 6.981], [9.018, 7.962, 5.215], [8.447, 5.923, 1.778], [7.405, 11.492, 8.817], [10.884, 10.726, 7.21], [7.578, 8.059, 1.908], [0.116, 8.369, 0.932], [0.53, 3.276, 4.588], [10.467, 5.336, 2.716], [9.148, 6.073, 11.377], [3.78, 10.56, 7.907], [3.111, 10.425, 3.835], [10.213, 2.937, 7.82], [7.995, 3.7, 8.564], [8.151, 1.929, 11.601], [0.473, 3.082, 11.399], [7.837, 7.861, 10.591], [6.067, 9.572, 8.381], [11.582, 0.201, 5.399], [1.254, 0.32, 9.414], [4.69, 5.834, 5.667], [4.836, 0.634, 4.79], [11.5, 6.72, 11.13], [11.618, 7.986, 9.188], [9.368, 8.757, 9.037]]}}, "structure_relaxed_by_dft": {"cubic_cell_side_angstrom": 11.795, "positions_angstrom": {"C": [[5.261, 10.23, 6.731], [4.659, 10.652, 2.815], [5.502, 11.693, 3.15], [5.926, 11.45, 5.989], [1.911, 6.383, 3.597], [6.994, 8.908, 0.262]], "N": [[3.221, 9.952, 0.316], [6.013, 4.831, 6.173], [1.63, 7.044, 6.431], [4.735, 2.341, 5.135], [4.479, 9.747, 9.297], [10.503, 1.825, 2.135], [4.424, 7.381, 6.475], [5.128, 5.446, 1.198], [2.416, 9.543, 7.414], [3.209, 11.758, 4.88], [3.27, 4.814, 5.711], [3.945, 7.378, 11.037], [1.979, 2.452, 4.958], [3.89, 7.907, 1.977], [5.612, 9.346, 0.145], [6.247, 3.884, 3.518], [1.693, 10.264, 2.892], [2.41, 5.535, 0.926], [0.471, 4.711, 5.572], [3.547, 3.977, 3.08], [1.172, 0.142, 0.861], [4.804, 6.281, 3.974], [3.445, 8.817, 4.699], [0.827, 3.7, 2.866]], "Si": [[4.272, 2.215, 11.136], [7.942, 4.162, 10.871], [9.959, 0.494, 11.177], [0.93, 9.924, 8.395], [0.022, 10.73, 3.401], [6.309, 1.064, 10.541], [7.841, 3.881, 2.877], [0.287, 7.087, 2.9], [9.73, 9.04, 1.695], [3.826, 6.608, 0.795], [7.423, 11.668, 2.734], [11.278, 0.34, 1.43], [1.807, 5.727, 5.339], [7.529, 10.824, 5.078], [8.917, 9.56, 6.782], [6.431, 7.186, 8.783], [7.047, 8.658, 4.162], [8.67, 1.843, 2.09], [2.839, 8.212, 6.401], [6.788, 1.048, 6.979], [3.737, 2.961, 8.921], [3.499, 7.364, 3.539], [4.233, 9.132, 10.878], [0.978, 6.403, 7.964], [2.898, 0.989, 7.905], [5.508, 4.514, 11.491], [2.138, 4.809, 2.513], [2.018, 0.92, 5.735], [2.648, 5.123, 9.151], [5.18, 8.729, 5.587], [4.506, 9.472, 1.446], [9.411, 4.158, 4.493], [11.31, 1.881, 9.688], [6.034, 2.477, 8.616], [1.504, 5.181, 11.236], [1.694, 10.257, 1.092], [4.59, 6.172, 9.896], [5.021, 4.891, 2.868], [3.398, 3.349, 4.717], [10.385, 2.222, 5.481], [1.999, 1.222, 11.521], [8.13, 10.495, 0.734], [10.678, 8.729, 3.789], [7.272, 5.471, 7.262], [9.258, 5.855, 6.104], [9.633, 11.049, 9.285], [6.249, 3.278, 5.229], [11.304, 3.354, 1.736], [11.242, 4.965, 6.993], [9.024, 7.934, 5.187], [8.408, 5.88, 1.814], [7.375, 11.46, 8.915], [10.857, 10.778, 7.238], [7.596, 8.022, 1.887], [0.089, 8.373, 0.908], [0.509, 3.278, 4.587], [10.466, 5.349, 2.681], [9.168, 6.08, 11.425], [3.77, 10.56, 7.903], [3.101, 10.422, 3.839], [10.25, 2.957, 7.815], [8.043, 3.719, 8.582], [8.182, 1.948, 11.613], [0.543, 3.097, 11.419], [7.831, 7.828, 10.61], [6.055, 9.55, 8.395], [11.583, 0.212, 5.4], [1.303, 0.333, 9.407], [4.681, 5.822, 5.675], [4.834, 0.621, 4.789], [11.498, 6.732, 11.099], [11.578, 8.004, 9.142], [9.316, 8.776, 9.032]]}}, "run_times": ["melt and quenches on learned NEPs in LAMMPS, and an anneal on PET-MAD-S 1.6, 6 runs (97 to 103 atoms): 2,375 to 4,471 s each on 4 vCPUs (AMD EPYC, Intel Xeon).", "r²SCAN+rVV10 relaxation in VASP, 6 runs (97 to 103 atoms): 594 to 1,537 s each on 16 vCPUs (AMD EPYC, Intel Xeon).", "r²SCAN response to a field in VASP, 4 runs (97 to 103 atoms): 884 to 2,926 s each on 16 vCPUs (AMD EPYC, Intel Xeon).", "r²SCAN+rVV10 force constants in VASP, 4 runs (97 to 103 atoms): 679 to 870 s each on 16 vCPUs (AMD EPYC, Intel Xeon).", "r²SCAN+rVV10 elastic constants in VASP, 6 runs (97 to 103 atoms): 878 to 1,336 s each on 16 vCPUs (AMD EPYC, Intel Xeon).", "HSE06 levels in VASP, 4 runs (97 to 103 atoms): 110 to 133 s each on 16 vCPUs (AMD EPYC, Intel Xeon).", "r²SCAN optical spectrum in VASP, 4 runs (97 to 103 atoms): 498 to 613 s each on 16 vCPUs (AMD EPYC)."]}